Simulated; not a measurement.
{"formula": "Nb3B3C", "space_group": "Cmcm", "property": "Seebeck coefficient against doping and temperature", "of": {"carriers": "holes"}, "method": {"name": "Boltzmann equation at a constant relaxation time, on r²SCAN's bands with spin–orbit coupling", "program": "The DFT code and BoltzTraP2 26.3.1", "known_error": "In our tests on six undoped semimetals at 300 K, it had the wrong sign in four, and missed the measured coefficients by 9 to 177 μV/K. In later tests with the DFT code on ScAs and WSi₂, whose bands overlap by over 1 eV, it had the right signs, and missed their small coefficients by up to 7 μV/K. Our only test on a doped crystal whose bands overlap by over 0.1 eV in r²SCAN was Cu₃SbSe₄, which is really a semiconductor, and there it missed measured coefficients by up to 340 μV/K."}, "notes": ["Each mass is that of one parabolic band with as many holes and the same conductivity or Seebeck coefficient. Those are of the holes alone, and count the undoped crystal's own among them.", "The values without an axis are for grains of all orientations side by side.", "While one sign of carrier conducts, the coefficient depends on how the relaxation time changes with energy, and not on its length. The second set of values has scattering in proportion to the density of states, which in doped crystals missed measurements by more, nearly always falling short, and sometimes had the wrong sign. Among undoped semimetals it had the measured sign in CoSi, NbP, NbAs, TaAs and ScAs, but on r²SCAN's bands not in Fe₂VAl.", "Doping only moves the Fermi level in the static crystal's bands, which is crude at 10²¹ per cm³. Phonon drag and polarons are left out, and whether the crystal can be so doped or so heated isn't calculated."], "caution": "Some of these results are doubtful; see the notes after them.", "values": {"seebeck_coefficient_microvolt_per_K": null}, "structure": {"cell": {"a": 3.265, "b": 28.697, "c": 3.131}, "sites": [["Nb", "4c", 0, 0.0468, 0.25], ["Nb", "4c", 0, 0.7126, 0.25], ["Nb", "4c", 0, 0.862, 0.25], ["B", "4c", 0, 0.421, 0.25], ["B", "4c", 0, 0.4845, 0.25], ["B", "4c", 0, 0.6124, 0.25], ["C", "4c", 0, 0.7877, 0.25]], "relaxed_in": "r²SCAN", "starting_structure": "a measured one from the Crystallography Open Database"}, "ground_state": {"method": "r²SCAN", "program": "dft", "energy_above_hull_meV_per_atom": 2, "magnetic_order": "none"}, "notes_on_the_results": {"notes": ["The interpolation misses further points by about 17 meV, which is more than our check allows. So the figures are only a guide, and aren't counted as this crystal's values.", "The undoped crystal's own electrons and holes change the coefficient by 10 μV/K or more up to 10²¹ per cm³ at 300 K, up to 10²¹ at 600 K and up to 10²¹ at 900 K, and the second set's often at heavier doping and lower temperature too. Those values, of which some even have their sign reversed, hang on the overlap, and on giving electrons and holes the same relaxation time. r²SCAN can close a real gap.", "The bands have an overlap of 1.72 eV, against an overlap of 1.69 eV without spin–orbit coupling. A narrow gap or an overlap can change much with the method, and these results with it.", "Within 0.3 eV of their top, the valence bands have maxima at the zone-boundary point k = (0.5, 0.5, 0.5) (one valley, shared by 2 bands). Here k is in the reciprocal axes of the conventional cell. Valleys with a barrier of under 15 meV between them count as one.", "BoltzTraP2 interpolated the bands from 819 k-points that symmetry leaves distinct, and misses further points in and around the overlap by about 17 meV.", "If the real crystal has a gap, even HSE06 may leave it too narrow or closed, since the structure was relaxed without one, which can move the bonds that set it.", "The undoped values hang on the overlap, and the coefficient above all on the assumption that electrons and holes have the same relaxation time.", "No doping that was calculated gives the coefficient the carriers' own sign, so they have no power factor."]}, "run_times": {"this_property": ["r²SCAN+SOC single point with band energies, 4 runs (14 atoms, 324 k-points): from 37 s (bands at 60 k-points) to 48 s (bands at 259 k-points) on 16 vCPUs (AMD EPYC), summing to 2.9 min.", "BoltzTraP2, band interpolation and Boltzmann transport (14 atoms, 17 bands, 819 irreducible k-points): 28 s on 4 vCPUs (AMD EPYC).", "BoltzTraP2, band interpolation and search for valleys (14 atoms, 17 bands, 819 irreducible k-points): 23 s on 4 vCPUs (AMD EPYC).", "Together these used 50 vCPU-minutes."]}}